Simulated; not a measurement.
{"formula": "C14H14CoN2O8", "space_group": "P-1", "property": "altermagnetism and spin splitting", "method": {"name": "r²SCAN+rVV10", "program": "dft", "known_error": "Its classing of a given order agreed with a second analysis for all 137 antiferromagnets in our tests, so it is as sure as the calculated order and structure."}, "notes": ["In the calculated order, spins are opposed in all of the Co–Co pairs at 5.24 Å and in none at 6.96 Å. The real crystal's pattern can be another.", "The remaining notes are on the crystal's structure and ground state.", "Without a U, the gap in r²SCAN+rVV10 of a compound with moments on an open d shell can be several times too narrow.", "r²SCAN+rVV10 can choose the wrong magnetic order, or give one to a crystal that really has none."], "structure": {"cell": {"a": 5.237, "b": 6.962, "c": 9.707, "alpha": 88.4, "beta": 83.15, "gamma": 75.44}, "sites": [["N", "2i", 0.1347, 0.3206, 0.8308], ["H", "2i", 0.2468, 0.5357, 0.0933], ["H", "2i", 0.2788, 0.0094, 0.4349], ["H", "2i", 0.3565, 0.3908, 0.3224], ["H", "2i", 0.3803, 0.8152, 0.8454], ["H", "2i", 0.446, 0.3125, 0.5113], ["H", "2i", 0.5177, 0.1861, 0.7498], ["H", "2i", 0.4761, 0.197, 0.0152], ["Co", "1a", 0, 0, 0], ["C", "2i", 0.0316, 0.4681, 0.5699], ["C", "2i", 0.0552, 0.9374, 0.691], ["C", "2i", 0.0677, 0.0183, 0.4405], ["C", "2i", 0.1058, 0.5592, 0.1856], ["C", "2i", 0.1599, 0.4845, 0.3143], ["C", "2i", 0.2843, 0.3548, 0.5942], ["C", "2i", 0.3318, 0.2823, 0.7244], ["O", "2i", 0.1033, 0.0117, 0.1988], ["O", "2i", 0.1749, 0.2317, 0.9515], ["O", "2i", 0.3009, 0.8609, 0.6857], ["O", "2i", 0.3609, 0.7941, 0.9475]], "relaxed_in": "r²SCAN+rVV10", "starting_structure": "a measured one from the Crystallography Open Database"}, "values": {"is_altermagnet": false, "largest_spin_moment_within_a_sphere_μB": 2.56}, "ground_state": {"method": "r²SCAN+rVV10", "program": "dft", "energy_above_hull_meV_per_atom": 268, "magnetic_order": "antiferromagnetic"}, "notes_on_the_results": {"notes": ["It isn't an altermagnet, since a translation takes one spin's atoms to the other's, which makes the two spins' bands the same at every k-point. None of the orders that were searched is one.", "The remaining notes are on the crystal's structure and ground state.", "Its volume ends 6% smaller than in the measured structure from which it began. The calculation leaves out thermal and zero-point expansion."]}}